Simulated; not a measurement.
{"formula": "NbS3", "space_group": "P-1", "property": "self-trapping of a carrier as a small polaron", "of": {"carrier": "hole"}, "method": {"name": "r²SCAN+rVV10 supercell at one k-point, searched from several distortions in PBEsol, with the carrier's self-interaction avoided by taking its energy from an orbital of the distorted, neutral cell and its forces from a run with a twentieth of it, and corrected for the cell's size", "program": "VASP 6.6.1, with our DFT code for the permittivities, and pydefect 0.10.1 for the correction", "known_error": "In 34 cases in oxides and halides, of which only three were free holes, it agreed with measurement on whether a carrier traps itself."}, "notes": ["The supercell has 64 atoms, and its images lie 11.4 Å apart. In that cell, at one mean-value k-point, away from Γ, VASP relaxed six starting distortions with PBEsol, and then with r²SCAN+rVV10 the two lowest that stayed localised. In r²SCAN+rVV10, at that k-point, the undistorted cell's highest filled orbital is 84% on Nb and 16% on S, counting only what lies within spheres about the atoms. The hole's level is the energy of the highest filled orbital of the distorted, neutral cell."], "caution": "Some of these results are doubtful; see the notes after them.", "values": {"trapping_energy_eV": null}, "structure": {"cell": {"a": 4.995, "b": 6.755, "c": 9.184, "alpha": 90.07, "beta": 97.19, "gamma": 90.02}, "sites": [["Nb", "2i", 0.2137, 0.0973, 0.3447], ["Nb", "2i", 0.2166, 0.6492, 0.3537], ["S", "2i", 0.0244, 0.6229, 0.8127], ["S", "2i", 0.0352, 0.133, 0.837], ["S", "2i", 0.26, 0.3661, 0.544], ["S", "2i", 0.2651, 0.8856, 0.5633], ["S", "2i", 0.3661, 0.8678, 0.1564], ["S", "2i", 0.3779, 0.3764, 0.1857]], "relaxed_in": "r²SCAN+rVV10", "starting_structure": "a calculated one from the Materials Project"}, "ground_state": {"method": "r²SCAN+rVV10", "program": "our DFT code", "energy_above_hull_meV_per_atom": 21, "magnetic_order": "none"}, "notes_on_the_results": {"notes": ["Self-trapping energy: not settled, since from one starting structure its level reached the other band edge, which a semilocal gap puts too near, and the method can't follow it there.", "In the lowest localised structure that was reached in r²SCAN+rVV10, by a relaxation that didn't finish, the hole costs 0.41 eV more than a free one at the valence-band top, and its level lies 0.34 eV above that edge. That energy includes anything that the crystal would gain by the same distortion without the hole. These numbers, and the structure below, are only for information and may be wrong.", "The carrier is shared by two Nb that were already bonded, and hold 29% of its orbital each. Their bond lengthens from 3.04 to 3.27 Å. The first Nb's 8 bonds to S, of 2.46 to 2.64 Å, change by between −0.12 and +0.02 Å.", "These energies already include pydefect's correction for the cell's small size, mostly for the ions' polarisation beyond it. It lowers the hole's energy by 0.02 eV and deepens its level by 0.03 eV, but those parts depend on the supercell. The correction uses a high-frequency permittivity of 6.4 to 12.2 by axis, and a static permittivity of 6.5 to 13.2 by axis.", "The remaining notes are on the crystal's structure and ground state.", "The crystal lies 21 meV per atom above another structure of this formula, one from the Materials Project in space group P2_1/m.", "In r²SCAN+rVV10, a gap as narrow as this crystal's is often half the real one, or less."]}, "run_times": {"this_property": ["Our DFT code, r²SCAN single point, 2 runs (16 atoms): 10 s (36 k-points) and 17 s (128 k-points) on 4 vCPUs.", "Our DFT code, r²SCAN single point with band energies, 2 runs (16 atoms, 84 k-points): 8 s (bands at 76 k-points) and 23 s (bands at 230 k-points) on 16 vCPUs.", "Our DFT code, r²SCAN single point with band energies, 2 runs (16 atoms, 84 k-points): 12 s (bands at 30 k-points) and 19 s (bands at 15 k-points) on 4 vCPUs.", "Our DFT code, r²SCAN DFPT Γ-point phonons, permittivity and Born charges with their ground state (16 atoms, 128 k-points, further k-points of its own for the field's response): 3.3 min on 16 vCPUs (AMD EPYC).", "pydefect, finite-size charge corrections, 4 runs: 2 s each on 4 vCPUs, summing to 8 s."]}}